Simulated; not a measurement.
{"formula": "La2Mg4RuIr", "space_group": "Amm2", "property": "Bader charges", "method": {"name": "r²SCAN, with Bader's analysis of the density", "program": "our DFT code", "known_error": "In our tests on over 100 crystals, our DFT code's and VASP's mean charges of an element differed by 0.01 e in the median, and by about 0.3 e at most, in perchlorates, where our DFT code's match a calculation with all the electrons."}, "notes": ["Sites are numbered by element in the order of the structure's list, and are given only where an element's atoms differ by 0.05 e or more.", "A Bader charge is not an oxidation state: in a salt it's usually smaller, and in an alloy it also counts how the atoms share the space.", "Our own script averages the atoms' charges, and gives any maximum of the density on a bond between two like atoms of a non-metal or metalloid to those atoms.", "Electrons between the atoms, as in an electride, count as an atom's unless the density has a maximum there.", "The values leave out spin–orbit coupling."], "caution": "The crystal's structure or ground state is in some doubt; see the notes after the results.", "values": {"mean_charges_e": {"La": 1.13, "Mg": 1.09, "Ru": -3.19, "Ir": -3.44}, "charges_of_unlike_sites_e": {"La1": 1.02, "La2": 1.23, "Mg1": 1.17, "Mg2": 1.01}, "mean_basin_volumes_Å3": {"La": 26.0, "Mg": 11.4, "Ru": 43.0, "Ir": 44.1}}, "structure": {"cell": {"a": 8.131, "b": 4.445, "c": 10.23}, "sites": [["La", "2a", 0, 0, 0], ["La", "2b", 0.5, 0, 0.1014], ["Mg", "4c", 0.1968, 0, 0.7064], ["Mg", "4c", 0.3061, 0, 0.3834], ["Ru", "2a", 0, 0, 0.2348], ["Ir", "2b", 0.5, 0, 0.8302]], "relaxed_in": "r²SCAN", "starting_structure": "a calculated one from the Open Quantum Materials Database"}, "ground_state": {"method": "r²SCAN", "program": "our DFT code", "energy_above_hull_meV_per_atom": 23, "magnetic_order": "none"}, "notes_on_the_results": {"notes": ["The remaining notes are on the crystal's structure and ground state.", "The crystal's relaxation moved far from the starting structure."]}, "run_times": {"this_property": ["Our DFT code, r²SCAN single point with Bader charges (8 atoms, 480 k-points): 41 s on 4 vCPUs (AMD EPYC)."]}}